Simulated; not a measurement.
{"formula": "SrLaCuTe2Se", "space_group": "Cmcm", "property": "dielectric response", "method": {"name": "r²SCAN perturbation theory for the field, and r²SCAN+rVV10 finite displacements for the vibrations, at 0 K", "program": "dft", "known_error": "In our tests against measurements, in r²SCAN, electronic permittivities over 5, in transition metals' compounds, were typically 16% too high (12 crystals), and static ones under 20 in those compounds were 13% off (10, mostly measured at room temperature)."}, "notes": ["In our tests on crystals that have gaps under 1.5 eV and no Pb or Bi, the electronic permittivity was up to 40% off.", "Our six compounds of Cu had electronic permittivities 15 to 38% too high.", "The indices and the reflectance, at normal incidence, hold well below the gap and above the vibrations, and the polarisability is by Clausius and Mossotti's relation. A single permittivity is a mean over directions, and the single index and the reflectance follow from the mean electronic permittivity. The principal indices are listed lowest first, and the birefringence is their spread.", "Tensors have x along a and y in the plane of a and b, and a Born tensor is that of the atom at its site's listed position, with a row for each direction of the field.", "The listed frequencies are harmonic, at Γ and transverse, with each degenerate set given once. Stability away from Γ wasn't calculated.", "The values leave out spin–orbit coupling.", "The remaining notes are on the crystal's structure and ground state.", "r²SCAN+rVV10 puts Cu's and Ag's filled d levels too high, so such a compound's gap is typically 0.6 to 1.1 eV too narrow, and can close.", "With spin–orbit coupling a gap in r²SCAN+rVV10 is usually too narrow, so it needn't be nearer the real one than the gap without."], "caution": "Some of these results are doubtful; see the notes after them.", "structure": {"cell": {"a": 4.362, "b": 14.297, "c": 11.221}, "sites": [["Sr", "4c", 0, 0.2703, 0.25], ["La", "4a", 0, 0, 0], ["Cu", "4c", 0, 0.5283, 0.25], ["Te", "8f", 0, 0.3499, 0.5748], ["Se", "4c", 0, 0.9298, 0.25]], "relaxed_in": "r²SCAN+rVV10", "starting_structure": "a calculated one from the Open Quantum Materials Database"}, "values": {"static_permittivity": 15.2, "electronic_permittivity": 7.86, "ionic_permittivity": 7.29, "refractive_index": 2.8, "principal_refractive_indices": [2.749, 2.828, 2.834], "birefringence": 0.085, "reflectance_below_the_gap": 0.225, "electronic_polarisability_Å3_per_formula_unit": 29.1, "static_permittivity_tensor": [[15.0, 0, 0], [0, 13.8, 0], [0, 0, 16.7]], "electronic_permittivity_tensor": [[8.03, 0, 0], [0, 7.56, 0], [0, 0, 8.0]], "born_charges_e": [{"site": "Sr", "mean": 2.82, "tensor": [[2.56, 0, 0], [0, 3.26, 0], [0, 0, 2.64]]}, {"site": "La", "mean": 3.87, "tensor": [[4.33, 0, 0], [0, 2.79, 0.74], [0, 0.58, 4.48]]}, {"site": "Cu", "mean": 0.54, "tensor": [[0.74, 0, 0], [0, 0.54, 0], [0, 0, 0.33]]}, {"site": "Te", "mean": -2.31, "tensor": [[-2.64, 0, 0], [0, -2.24, 0.32], [0, 0.6, -2.05]]}, {"site": "Se", "mean": -2.61, "tensor": [[-2.35, 0, 0], [0, -2.11, 0], [0, 0, -3.36]]}], "infrared_active_frequencies_cm-1": [45, 53, 72, 74, 87, 91, 101, 114, 118, 129, 131, 138, 153, 160, 162, 170], "permittivity_that_each_adds": [0.22, 0.06, 0.48, 0.63, 0.69, 0.03, 0.38, 0.0, 0.37, 2.22, 0.53, 0.45, 0.13, 0.3, 0.09, 0.69], "other_optical_frequencies_cm-1": [49, 51, 61, 66, 71, 82, 90, 100, 107, 119, 121, 122, 127, 140, 149, 150, 177], "highest_polar_longitudinal_frequency_cm-1": 200}, "ground_state": {"method": "r²SCAN+rVV10", "program": "dft", "energy_above_hull_meV_per_atom": 51, "magnetic_order": "none"}, "notes_on_the_results": {"notes": ["The least direct gap is only 1.43 eV in r²SCAN+rVV10, whose gaps are usually too narrow, so the electronic permittivity and the figures that grow with it may be too large. In our tests r²SCAN's ε∞ was 7% above measurement in GaAs, but 29% in Cu₂O, whose band edge has d states.", "Of the 7.29 that the ions add to the mean permittivity, 2.22 comes from the vibration at 129 cm⁻¹ (kinetic energy 32% La, 28% Te, 25% Sr and 15% Se), 0.69 from that at 87 cm⁻¹ (66% Sr, 17% La and 16% Te) and 0.69 from that at 170 cm⁻¹ (69% Se and 30% La). The lowest vibration that adds 0.1 or more is at 45 cm⁻¹ (39% Te, 34% La and 17% Sr), and adds 0.22. The polar vibrations' mean frequency, weighted by what each adds and taken over inverse squares, is 100 cm⁻¹.", "The lowest optical vibration's kinetic energy is 39% Te, 34% La and 17% Sr, and the highest one's 94% Se.", "The structure's symmetry forbids piezoelectricity."]}, "run_times": {"this_property": ["r²SCAN+rVV10 finite-difference Γ-point phonons with their ground state (12 atoms, 80 k-points): 77 s on 16 vCPUs (AMD EPYC).", "r²SCAN DFPT permittivity and Born charges with their ground state (12 atoms, 80 k-points, further k-points of its own for the field's response): 2.3 min on 16 vCPUs (Intel Xeon).", "Together these used 57 vCPU-minutes."]}}